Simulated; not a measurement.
{"formula": "C10H10F2N6O6", "space_group": "P2_1/c", "property": "orbital make-up of the electronic states", "method": {"name": "r²SCAN+rVV10, with Löwdin's projections of the states", "program": "our DFT code", "known_error": "In our tests on 61 crystals, our DFT code and VASP agreed within 0.05 eV on a centre and 1 point on a share nine times in ten, but another choice of orbitals often changes a share by 10 to 60% of itself, and typically moves a centre by 0.1 eV, or by 0.3 for an early metal's d and 0.7 for a metal's p."}, "notes": ["Our DFT code projects the states on free atoms' orbitals, made orthogonal by Löwdin's method, and our own script averages over energy, so counts and shares are approximate.", "A shell's centre is the mean energy of the middle 80% of its filled states, over all its element's atoms, and its marks are the means around their 10% and 90% points. Its count includes its share of the bonds, so a formally empty shell has one too.", "Energies are from the valence-band top, and states are counted down to −12 eV. A shell may have gaps between its marks, so its centre is a mean and needn't be a level. Weight in a distant band can pull a mark far out, and the centre too.", "The shares of the highest filled and the lowest empty state are means over any states that are degenerate with them. Those within 0.3 eV can differ, since a flatter band nearby can outweigh that state.", "The rest of the states lies in shells that aren't named, such as most elements' outer s, or in no orbital, as between the atoms.", "The remaining notes are on the crystal's structure and ground state.", "In a crystal of molecules, the gap in r²SCAN+rVV10 was typically 35 to 45% narrower than by G₀W₀ in our tests."], "caution": "Some of these results are doubtful; see the notes after them.", "structure": {"cell": {"a": 5.187, "b": 15.145, "c": 7.717, "beta": 93.9}, "sites": [["C", "4e", 0.0472, 0.2432, 0.2486], ["C", "4e", 0.1796, 0.1071, 0.6842], ["C", "4e", 0.3884, 0.1431, 0.5992], ["C", "4e", 0.3902, 0.5184, 0.5537], ["C", "4e", 0.4205, 0.2311, 0.588], ["H", "4e", 0.0179, 0.0021, 0.237], ["H", "4e", 0.1283, 0.6411, 0.6714], ["H", "4e", 0.2602, 0.5212, 0.1471], ["H", "4e", 0.2746, 0.1455, 0.1455], ["H", "4e", 0.4237, 0.7387, 0.477], ["O", "4e", 0.1005, 0.694, 0.1807], ["O", "4e", 0.2631, 0.0373, 0.1345], ["O", "4e", 0.3567, 0.6001, 0.5542], ["N", "4e", 0.0214, 0.1658, 0.756], ["N", "4e", 0.1382, 0.022, 0.698], ["N", "4e", 0.2507, 0.2138, 0.1589], ["F", "4e", 0.4437, 0.5859, 0.964]], "relaxed_in": "r²SCAN+rVV10", "starting_structure": "a measured one from the Crystallography Open Database"}, "values": {"filled_shells": {"C 2p": {"electrons_per_atom": 2.1, "centre_eV": -6.06, "lower_mark_eV": -10.0, "upper_mark_eV": -1.7}, "H 1s": {"electrons_per_atom": 0.5, "centre_eV": -7.44, "lower_mark_eV": -10.3, "upper_mark_eV": -4.7}, "O 2p": {"electrons_per_atom": 4.7, "centre_eV": -2.86, "lower_mark_eV": -6.7, "upper_mark_eV": -0.4}, "N 2p": {"electrons_per_atom": 3.8, "centre_eV": -5.8, "lower_mark_eV": -10.5, "upper_mark_eV": -0.9}, "F 2p": {"electrons_per_atom": 5.2, "centre_eV": -6.21, "lower_mark_eV": -9.7, "upper_mark_eV": -3.5}}, "shares_within_0.3_eV_of_the_valence_band_top_percent": {"O 2p": 46, "C 2p": 25, "N 2p": 21, "F 2p": 5, "H 1s": 1, "the rest": 3}, "shares_within_0.3_eV_of_the_conduction_band_bottom_percent": {"C 2p": 62, "N 2p": 29, "O 2p": 3, "the rest": 5}, "shares_of_the_highest_filled_state_percent": {"C 2p": 37, "N 2p": 33, "O 2p": 21, "F 2p": 7, "the rest": 1}, "shares_of_the_lowest_empty_state_percent": {"C 2p": 63, "N 2p": 27, "O 2p": 4, "F 2p": 1, "the rest": 6}}, "ground_state": {"method": "r²SCAN+rVV10", "program": "our DFT code", "energy_above_hull_meV_per_atom": 161, "magnetic_order": "none"}, "notes_on_the_results": {"notes": ["What a shell has below the lowest energy that is counted, as in the 2s bands of N, O and F, is left out, so its count can be short. That limit may run through a band here, so the marks and centres of C 2p, H 1s and N 2p may depend on it."]}, "run_times": {"this_property": ["Our DFT code, r²SCAN+rVV10 single point with density of states (68 atoms, 60 k-points, 352-point k-mesh for the density of states): 1.7 min on 16 vCPUs (AMD EPYC)."]}}